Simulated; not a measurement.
{"formula": "SnV3O8", "space_group": "P1", "property": "lattice thermal conductivity", "of": {"temperature_K": 300}, "method": {"name": "the phonons' Boltzmann equation with three-phonon, four-phonon and isotope scattering but none by spins, and wave-like tunnelling between branches, on forces from r²SCAN+U", "program": "The DFT code, phono3py 4.13 and FourPhonon 1.3, with our own scripts for the force constants", "known_error": "In our test of r²SCAN near 300 K on 44 crystals that are bonded in three dimensions, it lay typically 13% above single crystals' measured values and 50% above polycrystals', and one in ten was off by a factor of 2. None of those was a metal or a magnet, or held hydrogen."}, "notes": ["The crystal is taken as perfectly ordered, and any mixing of its elements on one kind of site, as in a solid solution, would usually lower the conductivity, and greatly if their masses differ widely.", "The conductivity is a mean over directions, for the perfect lattice as it is at 0 K, whether or not that survives to this temperature.", "The force constants were fitted to the forces in 294 randomly displaced supercells, with Born charges found by perturbation theory with PBEsol+U, on the crystal as relaxed in that, with a U of 2.4 eV on V.", "The forces are those of the ferromagnetic state that was calculated, at 0 K. Heat that the spins carry is left out, and so is their scattering of phonons. That scattering would lower the lattice's part, above all where the spins are disordered. In our test at 300 K, MnF₂, MnO and MnTe, and NiO and Fe₂O₃ with a U, came out at 0.7 to 1.4 times their measured conductivities, but Cr₂O₃ at 3.4 times.", "The strongest bonds set the cubic forces' share, which says little of a loosely held atom.", "The carriers' medians are weighted by the heat that each mode carries, and that of the free path needn't be the product of the other two. These medians follow whichever modes still carry the heat, so more scattering can raise them.", "Branches are counted from the lowest at each wavevector.", "The phonons' mesh has 729 wavevectors, and a listed mode's share of the heat is that of all its equivalent wavevectors together. The modes nearest Γ also stand for the longer waves that the mesh misses, so their shares, and those of the lowest frequencies, depend on the mesh.", "Tunnelling between branches is in the conductivity, and is left out of the shares of the heat and of the medians.", "The grains' walls are taken to scatter every phonon. The values by axis within one grain have the bulk crystal's tunnelling.", "An element's sites are numbered in the order in which the structure lists them.", "The heat capacity and the diffusivity too are the vibrations' alone.", "Wavevectors q are in the reciprocal axes of the conventional cell.", "The values leave out spin–orbit coupling.", "The remaining notes are on the crystal's structure and ground state.", "r²SCAN+U can choose the wrong magnetic order, or give one to a crystal that really has none.", "A U can give moments to a compound with one d electron that really has none, as it does the metal SrVO₃, and VO₂, whose ions really pair.", "With a U, an order of the d orbitals can distort a crystal far more than it really does."], "caution": "The crystal's structure or ground state is in some doubt; see the notes after the results.", "structure": {"cell": {"a": 4.534, "b": 4.988, "c": 5.494, "alpha": 89.26, "beta": 89.34, "gamma": 89.15}, "sites": [["Sn", "1a", 0, 0, 0], ["V", "1a", 0.021, 0.5216, 0.346], ["V", "1a", 0.5043, 0.0197, 0.5032], ["V", "1a", 0.5152, 0.4917, 0.8309], ["O", "1a", 0.2299, 0.6506, 0.0481], ["O", "1a", 0.2344, 0.1705, 0.297], ["O", "1a", 0.2639, 0.6719, 0.5398], ["O", "1a", 0.2798, 0.1882, 0.7733], ["O", "1a", 0.7086, 0.8364, 0.7685], ["O", "1a", 0.7274, 0.3363, 0.5408], ["O", "1a", 0.7616, 0.3553, 0.0416], ["O", "1a", 0.7722, 0.8322, 0.2907]], "relaxed_in": "r²SCAN+U (U = 1 eV on V)", "starting_structure": "a calculated one from the Alexandria database"}, "values": {"conductivity_W_per_m_K": 10, "conductivity_by_axis_W_per_m_K": {"a": 11, "b": 11, "c": 8.5}, "principal_conductivities_W_per_m_K": [8.1, 11, 11], "isotopically_pure_conductivity_W_per_m_K": 10, "conductivity_in_100_nm_grains_W_per_m_K": 6.2, "conductivity_by_axis_within_one_100_nm_grain_W_per_m_K": {"a": 6.5, "b": 6.9, "c": 5.3}, "frequency_below_which_heat_is_carried_in_100_nm_grains_cm-1": {"50%": 104, "90%": 285}, "percent_of_heat_by_the_lowest_three_branches_in_100_nm_grains": 74, "lattice_thermal_diffusivity_mm2_per_s": 3.5, "isochoric_heat_capacity_MJ_per_m3_K": 2.93, "heat_carriers": {"median_free_path_nm": 53, "median_speed_km_per_s": 3.9, "median_lifetime_ps": 12, "percent_of_heat_capacity_that_carries_half_the_heat": 0.69}, "frequency_below_which_heat_is_carried_cm-1": {"50%": 80, "90%": 220}, "percent_of_heat_by_frequency_cm-1": {"0 to 50": 23, "50 to 100": 40, "100 to 150": 21, "150 to 200": 5, "200 to 250": 4, "250 to 300": 2, "300 to 350": 2, "over 350": 4}, "percent_of_heat_by_branch": {"1": 31, "2": 28, "3": 25, "4": 2, "5": 2, "6": 1, "7 to 36": 11}, "modes_that_carry_the_most_heat": [{"branch": 3, "at": "q = (1/9, 0, 0)", "equivalent_wavevectors": 2, "frequency_cm-1": 61, "speed_km_per_s": 7.3, "lifetime_ps": 34, "percent_of_heat": 3.4}, {"branch": 3, "at": "q = (0, 0, 1/9)", "equivalent_wavevectors": 2, "frequency_cm-1": 52, "speed_km_per_s": 7.7, "lifetime_ps": 33, "percent_of_heat": 2.9}, {"branch": 2, "at": "q = (0, 1/9, 0)", "equivalent_wavevectors": 2, "frequency_cm-1": 37, "speed_km_per_s": 4.9, "lifetime_ps": 63, "percent_of_heat": 2.6}, {"branch": 3, "at": "q = (0, 1/9, 0)", "equivalent_wavevectors": 2, "frequency_cm-1": 60, "speed_km_per_s": 7.8, "lifetime_ps": 24, "percent_of_heat": 2.5}, {"branch": 1, "at": "q = (0, 1/9, 0)", "equivalent_wavevectors": 2, "frequency_cm-1": 31, "speed_km_per_s": 4.2, "lifetime_ps": 64, "percent_of_heat": 1.9}, {"branch": 2, "at": "q = (1/9, 0, 0)", "equivalent_wavevectors": 2, "frequency_cm-1": 41, "speed_km_per_s": 4.8, "lifetime_ps": 38, "percent_of_heat": 1.7}, {"branch": 1, "at": "q = (0, 0, 1/9)", "equivalent_wavevectors": 2, "frequency_cm-1": 27, "speed_km_per_s": 4.1, "lifetime_ps": 63, "percent_of_heat": 1.6}, {"branch": 1, "at": "q = (1/9, 0, −1/9)", "equivalent_wavevectors": 2, "frequency_cm-1": 39, "speed_km_per_s": 3.7, "lifetime_ps": 71, "percent_of_heat": 1.5}], "heat_capacity_weighted_anharmonic_linewidth_percent_of_frequency": 1.3, "cubic_forces_at_classical_thermal_displacements_percent_of_harmonic": 15, "four_phonon_percent_of_heat_carrying_phonons_scattering": 2, "tunnelling_percent_of_conductivity": 4}, "ground_state": {"method": "r²SCAN+U", "program": "dft", "energy_above_hull_meV_per_atom": 32, "magnetic_order": "ferromagnetic"}, "notes_on_the_results": {"notes": ["The direction of the lowest principal value lies 22° from c.", "The conductivity would be 2% higher without four-phonon scattering, and unchanged in the relaxation-time approximation.", "Our own correction for the longest sound waves, which phono3py's mesh samples poorly, gives 15% of the conductivity.", "Tunnelling isn't calculated again for the mean values without four-phonon scattering, with one isotope of each element and in grains, but is held at 0.36 W/(m K).", "By the fitted force constants, the lowest optical mode at Γ is 162 cm⁻¹, with 41% of its kinetic energy on Sn, 40% on V (15% on V1 and 13% on V2) and 19% on O; and the lowest mode of the waves that double the cell, at q = (0, 0, 1/2), is 100 cm⁻¹, with 56% of its kinetic energy on Sn, 28% on V (15% on V3) and 16% on O.", "A separate calculation of its harmonic spectrum, by frozen waves, found no imaginary mode at its own wavevectors.", "The remaining notes are on the crystal's structure and ground state.", "The crystal's relaxation began in space group P2 with 12 atoms in the primitive cell, and didn't keep that symmetry."]}, "run_times": {"this_property": ["Drawing of randomly displaced supercells: 3 s on 4 vCPUs (AMD EPYC).", "r²SCAN+U single point, 249 runs (spin-polarised): from 36 s (36 atoms, 18 k-points) to 8.4 min (60 atoms, 12 k-points) on 4 vCPUs, summing to 7.6 h.", "r²SCAN+U single point, 15 runs (spin-polarised): from 4 s (48 atoms, 24 k-points) to 6 s (60 atoms, 16 k-points) on one H100 GPU, summing to 72 s.", "r²SCAN+U single point, 36 runs (spin-polarised): from 12 s (36 atoms, 18 k-points) to 80 s (60 atoms, 3×3×3 k-mesh) on 16 vCPUs, summing to 18 min.", "PBEsol+U single point, 4 runs (12 atoms, spin-polarised): from 10 s (48 k-points, light settings) to 55 s (384 k-points) on 4 vCPUs, summing to 92 s.", "PBEsol+U single point (12 atoms, 72 k-points, spin-polarised): 3 s on one H100 GPU.", "PBEsol+U search for the lowest filling of the orbitals, 2 runs (12 atoms, 24 k-points, spin-polarised, light settings): 8 to 53 s each on 4 vCPUs.", "PBEsol+U relaxation, 2 runs (12 atoms, spin-polarised): 64 s (144 k-points, 8 steps) and 2.6 min (300 k-points, 2 steps) on 4 vCPUs (AMD EPYC).", "PBEsol+U single point with band energies, 3 runs (12 atoms, 300 k-points, spin-polarised): from 36 s (bands at 38 k-points) to 89 s (bands at 485 k-points) on 4 vCPUs (AMD EPYC 9R45), summing to 2.7 min.", "PBEsol+U DFPT permittivity and Born charges with their ground state (12 atoms, 180 k-points, 288-point k-mesh for the field's response in a reduced basis, 768-point k-mesh for the sum of the electric susceptibility, spin-polarised): 4.8 min on 16 vCPUs (Intel Xeon).", "phono3py and FourPhonon, phonon Boltzmann transport with three-phonon scattering and randomly sampled four-phonon processes, after a fit of force constants to given forces (12 atoms, 729 three-phonon q-points): 22 min on 16 vCPUs (Intel Xeon).", "Together these used 43 vCPU-hours and 75 s of an H100."]}}